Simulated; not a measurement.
{"formula": "DyYN2", "space_group": "P4/mmm", "property": "effective masses", "method": {"name": "r²SCAN without spin–orbit coupling or phonons, as the bare bands' conductivity masses, averaged over each edge's carriers at 300 K", "program": "Our DFT code and BoltzTraP2 26.3.1"}, "notes": ["A carrier's mass is the harmonic mean over directions.", "The distance to the next band is the least at one k-point, among the states within 0.1 eV of the edge.", "Real 4f levels, which are left out, can lie within the gap, and then take the place of a band edge.", "The remaining notes are on the crystal's structure and ground state.", "Dy is calculated as trivalent, with its 4f electrons held in the core, so their moment and levels are left out. Its PAW file is pslibrary's, regenerated with an added f projector that was set by agreement with VASP."], "caution": "Some of these results are doubtful; see the notes after them.", "values": {"electron_mass_mₑ": 0.2, "electron_masses_by_direction_mₑ": {"in the ab plane": 0.2, "along c": 0.21}, "electron_density_of_states_mass_mₑ": 0.59, "effective_density_of_conduction_states_at_300_K_per_cm3": 1.1e+19, "conduction_bottom_at": "Γ", "distance_to_the_next_conduction_band_eV": 0.0, "hole_mass_mₑ": 0.49, "hole_masses_by_direction_mₑ": {"in the ab plane": 0.48, "along c": 0.5}, "hole_density_of_states_mass_mₑ": 1.2, "effective_density_of_valence_states_at_300_K_per_cm3": 3.2e+19, "valence_top_at": "Γ", "distance_to_the_next_valence_band_eV": 0.0}, "structure": {"cell": {"a": 3.459, "c": 4.892}, "sites": [["Dy", "1a", 0, 0, 0], ["Y", "1d", 0.5, 0.5, 0.5], ["N", "1b", 0, 0, 0.5], ["N", "1c", 0.5, 0.5, 0]], "relaxed_in": "r²SCAN", "starting_structure": "a calculated one from the Open Quantum Materials Database"}, "ground_state": {"method": "r²SCAN", "program": "our DFT code", "energy_above_hull_meV_per_atom": 1, "magnetic_order_without_4f_moments": "none"}, "notes_on_the_results": {"notes": ["Three bands meet at the valence top, to within 5 meV.", "The gap of these bands, 0.47 eV, is well under HSE06's, 0.97, so a light band's mass is probably too light.", "The remaining notes are on the crystal's structure and ground state.", "In r²SCAN, a gap as narrow as this crystal's is often half the real one, or less."], "on_the_method": {"known_error": "These bands' gap is far from HSE06's, which our tests don't cover, and a light band's mass can then be off by a factor of two or more."}}, "run_times": {"this_property": ["Our DFT code, r²SCAN single point with band energies, 6 runs (4 atoms, 392 k-points): from 8 s (bands at 100 k-points) to 14 s (bands at 320 k-points) on 4 vCPUs (Intel Xeon), summing to 66 s.", "BoltzTraP2, band interpolation and Boltzmann transport (4 atoms, 7 bands, 665 irreducible k-points): 45 s on 4 vCPUs (Intel Xeon).", "Together these used 7.4 vCPU-minutes."]}}